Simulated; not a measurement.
{"formula": "Ca2PtIn", "space_group": "P4/mmm", "property": "plasma frequency and Fermi velocity", "method": {"name": "r²SCAN", "program": "The DFT code and BoltzTraP2 26.3.1", "known_error": "In our tests on 28 metals, its plasma frequencies missed the measured ones by 13% in the median and were mostly too high, most of all in the magnets Fe and FeSn, at 1.7 and 2.6 times the measured."}, "notes": ["BoltzTraP2 interpolated the bands from 476 irreducible k-points. The sums over the Fermi surface are at 300 K, without spin–orbit coupling. The plasma frequency is Drude's, unscreened. All electrons are taken to have one mean free path λ, which isn't calculated. Correlations that make electrons heavier are left out."], "structure": {"cell": {"a": 3.527, "c": 7.864}, "sites": [["Ca", "2g", 0, 0, 0.2133], ["Pt", "1c", 0.5, 0.5, 0], ["In", "1d", 0.5, 0.5, 0.5]], "relaxed_in": "r²SCAN", "starting_structure": "a calculated one from the Alexandria database"}, "values": {"plasma_frequency_eV": 5.79, "rms_fermi_velocity_1e5_m_per_s": 8.3, "resistivity_times_mean_free_path_1e-16_ohm_m2": 12.7, "lowest_plasma_frequency_eV": 5.62, "highest_plasma_frequency_eV": 6.12, "resistivity_times_mean_free_path_along_best_axis_1e-16_ohm_m2": 10.3, "resistivity_times_mean_free_path_along_worst_axis_1e-16_ohm_m2": 14.4}, "ground_state": {"method": "r²SCAN", "program": "dft", "energy_above_hull_meV_per_atom": 81, "magnetic_order": "none"}, "notes_on_the_results": {"notes": ["The plasma frequency is 5.62 eV in the ab plane and 6.12 along c, with a root mean square of 5.79. On their own k-mesh, these sums have 0.46 states per eV and atom at the Fermi level.", "The resistivity times λ is 14.4 × 10⁻¹⁶ Ω m² in the ab plane and 10.3 along c, with a harmonic mean of 12.7."]}, "run_times": {"this_property": ["r²SCAN single point with band energies, 5 runs (4 atoms, 432 k-points): from 10 s (bands at 84 k-points) to 17 s (bands at 320 k-points) on 4 vCPUs (AMD EPYC), summing to 66 s.", "BoltzTraP2, band interpolation and Boltzmann transport, 3 runs (4 atoms, 4 bands): from 11 s (476 irreducible k-points) to 14 s (84 irreducible k-points) on 4 vCPUs (AMD EPYC), summing to 38 s.", "Together these used 6.9 vCPU-minutes."]}}